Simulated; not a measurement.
{"conductor": "W (bcc)", "grain_boundary": "asymmetric 44.4° boundary (1 -11 5)/(-1 -1 1) (Σ21)", "series": ["Asymmetric high-angle grain boundaries in W (bcc)", "The asymmetric 44.4° boundary (1 -11 5)/(-1 -1 1) (Σ21) in cubic conductors"], "method_of_the_energies": "Plane-wave PAW DFT in our DFT code, at 0 K, without vibrations or spin–orbit coupling. The periodic cell has 227 atoms, and two boundaries about 15 Å apart, which an inversion makes alike. r²SCAN relaxed its atoms (to 0.015 eV/Å, on a coarser mesh, and without the program's test for saddles) and its third vector. The energies are single points on a mesh of 16 k-points in the whole zone, in a single layer along the normal, with a Gaussian smearing of 0.15 eV extrapolated to none, and with the search for lower electronic states on. Those in PBEsol and RPBE are on r²SCAN's structures, scaled evenly to each method's own bulk volume. The plane waves fade out smoothly around 450 eV in r²SCAN, 450 eV in PBEsol and 450 eV in RPBE. The boundary's energy is the excess over the perfect crystal, on the same k-points in the plane, so that much of their error cancels.", "method_of_the_resistance": "Landauer transmission at zero bias between two semi-infinite perfect crystals, from plane-wave PAW DFT in our DFT code, in r²SCAN, PBEsol, LAK (the meta-GGA of Lebeda, Aschebrock and Kümmel) and PBEsol+SOC (with spin–orbit coupling), all on one structure. The junction's potential comes from a slab of 341 atoms, with about 15 Å or more of each crystal, k-points that span 38 Å or more, a Gaussian smearing of 0.1 eV and no search for lower electronic states. Each crystal's potential comes from a bulk run of its own. The plane waves fade out smoothly around 330 eV in r²SCAN, 330 eV in PBEsol, 570 eV in LAK and 330 eV in PBEsol+SOC. The conductance per area, G, is averaged over the electrons' energies at 300 K, with the atoms at rest, and is summed over 38 inequivalent k-points in r²SCAN, on a fixed mesh of 12×6. With G₁ and G₂ the perfect crystals' ballistic conductances, the specific resistance is 1/G − (1/G₁ + 1/G₂)/2, a formula that takes the arriving electrons' directions to be randomised. 1 fΩ m² is 10⁻¹⁵ Ω m². The junction is one boundary of the periodic cell, cut midway to the next on each side, and not relaxed again. The program's second, refined self-consistent run was left out.", "structure_found_by": "Learned potentials only proposed the structures. 2 independent searches, and one more from their best, made 2,231 trials on the learned NEP89 and PET-MAD-XS, many with annealing, that varied the grains' slide and the boundary's number of atoms. The learned PET-MAD ranked the best. r²SCAN relaxed 5 candidates, and this is the lowest that ended soundly, as the relaxation's mesh ranked them. No larger repeat was tried, and the search kept the boundary to a layer about 10 Å thick.", "tests": "These tests began from our usual meshes, which have a single layer of k-points along the normal. We tested one randomly drawn high-angle boundary in each of nine conductors, in r²SCAN. Grains about 1.7 times as thick changed the energy by at most 3%. Outside MoSi2, they changed the resistance by 4% in Cu and by under 2% in the rest. In six, 18 Å of each crystal in place of 11, and a finer sum over k-points, each changed the resistance by under 1%. MoSi2's changed by 7% with a longer slab and by 2% with a finer sum. Searches twice as long, from other seeds, changed the energy by at most 1.9% for eight boundaries in elemental metals and eight in compounds, but two of their resistances by 5 and 9%. For one boundary each in CoAl, RhAl, IrAl, NiSi and NiSi2, 22 Å of each crystal in place of 15 changed the resistance by at most 0.4%, though a crystal's potential had strayed by up to 0.5 eV. On 15 ordered grain boundaries in 11 conductors, 25 Å of each crystal in the slab changed the resistance by at most 0.5%. As a second code, SIESTA with TBtrans repeated 21 of our smaller general boundaries and faults in PBEsol, on the same structures and by the same formula. Of those, 9 had guests, and all were drawn at random. Our DFT code's whole resistance differed from SIESTA's by a median 0.9%, and by at most 19%.", "lab_check": "This method missed its lab check. As a share of what measured polycrystals show for each boundary crossed, which is itself uncertain by up to twofold, the median resistance of three to five clean general boundaries was about 110% in Al, 30% in Cu and 30% in Ni. Against less certain measurements it was about 110% in Ag, 50% in Au and 90% in Mo. In Zn the search gave too few boundaries to compare. Earlier studies by this method missed too, as real boundaries in bulk metals resisted more than the calculated ones. These energies haven't been compared with measurements.", "geometry": {"chosen": "At random, from the boundaries with unlike planes on the two sides that fit a small periodic cell, are turned by over 15° and lie over 10° from a symmetric one, leaving out those near Σ3 to Σ11. It stands for a general boundary, but isn't a draw from a real film's.", "lower grain": {"plane": "(1 -11 5)", "along_x": "[-1 -1 -2]"}, "upper grain": {"plane": "(-1 -1 1)", "along_x": "[-1 -1 -2]"}, "disorientation_deg": 44.4, "that_smallest_equivalent_rotation's_axis_from_the_boundary's_normal_deg": 90, "sigma": 21, "largest_strain_of_either_grain_in_the_plane_percent": 0.0, "r²SCAN_lattice_constants_A": [3.169, 3.169, 3.169]}, "energy_J_m2": {"r²SCAN": 2.82, "PBEsol": 2.69, "RPBE": 2.5}, "resistance": {"r²SCAN": {"specific_resistance_fOhm_m2": 1.24, "conductance_per_fOhm_m2": 0.4135, "perfect_crystal's_ballistic_conductance_per_fOhm_m2": {"lower grain": 0.853, "upper grain": 0.844}, "percent_of_channels_reflected": {"lower grain": 51.5, "upper grain": 51.0}, "percent_that_must_reflect_for_want_of_a_channel_at_the_same_wavevector_of_this_cell": {"lower grain": 5.0, "upper grain": 4.0}, "change_in_the_resistance_on_every_other_k_point_percent": -2.8}, "PBEsol": {"specific_resistance_fOhm_m2": 1.15, "conductance_per_fOhm_m2": 0.4507, "perfect_crystal's_ballistic_conductance_per_fOhm_m2": {"lower grain": 0.934, "upper grain": 0.929}, "percent_of_channels_reflected": {"lower grain": 51.7, "upper grain": 51.5}, "percent_that_must_reflect_for_want_of_a_channel_at_the_same_wavevector_of_this_cell": {"lower grain": 5.0, "upper grain": 5.0}, "change_in_the_resistance_on_every_other_k_point_percent": -2.0}, "LAK": {"specific_resistance_fOhm_m2": 1.46, "conductance_per_fOhm_m2": 0.3569, "perfect_crystal's_ballistic_conductance_per_fOhm_m2": {"lower grain": 0.75, "upper grain": 0.737}, "percent_of_channels_reflected": {"lower grain": 52.4, "upper grain": 51.6}, "percent_that_must_reflect_for_want_of_a_channel_at_the_same_wavevector_of_this_cell": {"lower grain": 6.0, "upper grain": 5.0}, "change_in_the_resistance_on_every_other_k_point_percent": -1.4}, "PBEsol+SOC": {"specific_resistance_fOhm_m2": 1.41, "conductance_per_fOhm_m2": 0.3739, "perfect_crystal's_ballistic_conductance_per_fOhm_m2": {"lower grain": 0.793, "upper grain": 0.79}, "percent_of_channels_reflected": {"lower grain": 52.9, "upper grain": 52.7}, "percent_that_must_reflect_for_want_of_a_channel_at_the_same_wavevector_of_this_cell": {"lower grain": 6.0, "upper grain": 5.0}, "change_in_the_resistance_on_every_other_k_point_percent": -0.2}}, "its_range_across_methods_as_percent_of_their_mean": 23.7, "resistivity_that_one_such_boundary_across_a_line_every_10_nm_would_add_uOhm_cm": {"r²SCAN": 12.4, "PBEsol": 11.5, "LAK": 14.6, "PBEsol+SOC": 14.1}, "resistance_over_that_of_a_wall_that_scatters_every_electron_at_random": {"r²SCAN": 1.1, "PBEsol": 1.1, "LAK": 1.1, "PBEsol+SOC": 1.1}, "copper_by_the_same_methods": {"of": "the same boundary", "specific_resistance_fOhm_m2": {"r²SCAN": 0.205, "PBEsol": 0.205, "LAK": 0.212}, "this_one's_over_that": {"r²SCAN": 6.0, "PBEsol": 5.6, "LAK": 6.9}}, "another_form_of_this_boundary": {"about": "In r²SCAN, the next form, as the relaxation's mesh ranked them.", "energy_J_m2": 2.82, "specific_resistance_fOhm_m2": 1.43}, "the_boundary": {"about": "In r²SCAN, against the perfect crystal with as many atoms. An atom is disturbed if its dozen or so nearest neighbours lie, as a root mean square, over 0.27 Å from their places on either side.", "repeat's_area_A2": 121.8, "excess_volume_A3_per_A2": 0.31, "disturbed_atoms_per_nm2": 32.9, "thickness_of_their_layer_A": 6.6, "change_in_pairs_within_3.83_A_per_nm2": {"W–W": -11.5}, "shortest_distances_A": {"W–W": {"here": 2.48, "in_the_bulk": 2.74}}, "roomiest_hole's_distance_to_its_atoms_A": {"here": 2.21, "in_the_bulk": 1.77}}, "structure": {"repeat_in_the_plane_A": [[7.7624, 0.0, 0.0], [3.8812, 15.6857, 0.0]], "lower_crystal": {"fills_the_heights_below_A": -0.065, "vectors_A": [[-7.7624, 0.0, 0.0], [-3.8812, -15.6857, 0.0], [-2.5875, -6.4023, 0.1307]], "atoms_A": [["W", 3.881, 0.0, 0.0]]}, "atoms_between_A": [["W", 3.881, 0.0, 0.0], ["W", 5.175, 9.288, 0.132], ["W", 2.592, 2.872, 0.261], ["W", 3.878, 12.173, 0.39], ["W", 9.056, 5.758, 0.521], ["W", 10.349, 15.047, 0.658], ["W", 7.76, 8.647, 0.783], ["W", 5.178, 2.231, 0.918], ["W", 6.466, 11.529, 1.042], ["W", 3.882, 5.114, 1.176], ["W", 5.176, 14.409, 1.307], ["W", 2.582, 8.005, 1.431], ["W", 7.768, 1.596, 1.576], ["W", 9.052, 10.891, 1.695], ["W", 6.469, 4.475, 1.827], ["W", 7.766, 13.774, 1.97], ["W", 5.174, 7.365, 2.086], ["W", 2.593, 0.956, 2.238], ["W", 3.876, 10.252, 2.345], ["W", 1.292, 3.828, 2.476], ["W", 10.349, 13.143, 2.611], ["W", 7.75, 6.727, 2.74], ["W", 5.175, 0.322, 2.9], ["W", 6.46, 9.611, 3.022], ["W", 3.887, 3.183, 3.135], ["W", 5.17, 12.494, 3.24], ["W", 2.579, 6.079, 3.374], ["W", 3.877, 15.373, 3.542], ["W", 9.025, 8.978, 3.646], ["W", 6.476, 2.534, 3.801], ["W", 7.767, 11.844, 3.894], ["W", 5.177, 5.437, 4.032], ["W", 6.474, 14.745, 4.181], ["W", 3.878, 8.32, 4.273], ["W", 1.315, 1.89, 4.475], ["W", 10.352, 11.231, 4.538], ["W", 7.757, 4.783, 4.667], ["W", 9.068, 14.114, 4.879], ["W", 6.456, 7.724, 4.987], ["W", 3.885, 1.246, 5.191], ["W", 5.16, 10.576, 5.239], ["W", 2.586, 4.121, 5.296], ["W", 3.871, 13.514, 5.464], ["W", 9.013, 7.049, 5.574], ["W", 6.457, 0.642, 5.836], ["W", 5.193, 3.451, 5.958], ["W", 6.477, 12.814, 6.0], ["W", 7.695, 9.943, 6.0], ["W", 3.869, 6.421, 6.203], ["W", 2.538, 9.26, 6.35], ["W", 5.183, 15.659, 6.518], ["W", 7.848, 2.793, 6.64], ["W", 9.103, 12.154, 6.709], ["W", 6.47, 5.831, 6.85], ["W", 7.824, 14.939, 7.215], ["W", 5.017, 8.642, 7.309], ["W", 9.014, 5.189, 7.416], ["W", 4.033, 11.812, 7.432], ["W", 2.642, 2.105, 7.498], ["W", 3.822, 4.478, 7.965], ["W", 10.518, 14.67, 7.978], ["W", 7.668, 8.123, 8.087], ["W", 2.467, 7.264, 8.458], ["W", 6.72, 12.555, 8.489], ["W", 6.512, 3.812, 8.567], ["W", 2.502, 9.981, 8.724], ["W", 5.313, 1.442, 8.92], ["W", 5.366, 14.825, 9.069], ["W", 5.356, 6.204, 9.262], ["W", 9.296, 12.607, 9.279], ["W", 5.487, 10.347, 9.288], ["W", 1.429, 3.58, 9.376], ["W", 7.916, 1.354, 9.905], ["W", 7.975, 14.91, 10.01], ["W", 8.01, 5.98, 10.037], ["W", 4.097, 12.617, 10.123], ["W", 8.0, 10.387, 10.13], ["W", 4.184, 8.289, 10.237], ["W", 4.085, 3.582, 10.284], ["W", 10.555, 14.896, 10.917], ["W", 2.76, 1.356, 10.942], ["W", 2.826, 5.932, 10.97], ["W", 6.773, 8.178, 11.029], ["W", 6.704, 12.652, 11.078], ["W", 6.673, 3.696, 11.119], ["W", 2.857, 10.461, 11.203], ["W", 5.393, 1.407, 11.865], ["W", 5.38, 14.882, 11.877], ["W", 9.318, 8.16, 11.881], ["W", 9.281, 12.682, 11.966], ["W", 5.408, 5.953, 11.969], ["W", 1.504, 3.674, 11.988], ["W", 5.448, 10.417, 12.024], ["W", 7.966, 1.432, 12.792], ["W", 7.976, 14.897, 12.809], ["W", 8.009, 5.941, 12.848], ["W", 4.12, 12.679, 12.869], ["W", 8.018, 10.405, 12.893], ["W", 4.098, 3.675, 12.9], ["W", 4.126, 8.171, 12.918], ["W", 10.572, 14.904, 13.721], ["W", 2.797, 1.429, 13.73], ["W", 2.819, 5.93, 13.76], ["W", 6.695, 3.679, 13.782], ["W", 6.705, 12.66, 13.786], ["W", 6.727, 8.172, 13.794], ["W", 2.831, 10.418, 13.836], ["W", 5.392, 14.904, 14.653], ["W", 5.391, 1.442, 14.653], ["W", 9.288, 12.657, 14.693], ["W", 5.422, 5.93, 14.693], ["W", 1.515, 3.683, 14.694], ["W", 9.3, 8.171, 14.7], ["W", 5.423, 10.407, 14.727]], "upper_crystal": {"fills_the_heights_above_A": 15.145, "vectors_A": [[0.0, -4.4816, 0.0], [3.8812, -2.2408, 0.0], [-1.2937, 2.2408, 0.9148]], "atoms_A": [["W", 5.407, 10.412, 14.688]]}}, "notes_on_the_results": {"doubts": ["In r²SCAN another form, within 0.01 J/m² of this one, resists 16% more."]}, "run_times": ["r²SCAN relaxation of the bulk, in our DFT code (1 atoms): 6 s on 16 vCPUs (AMD EPYC).", "search for the boundary's low forms, on the learned potentials NEP89, PET-MAD-XS and PET-MAD, 3 runs: 1,961 to 2,166 s each on 32 vCPUs (AMD EPYC, Intel Xeon).", "r²SCAN relaxation of a form of the boundary, in our DFT code, 5 runs (227 to 229 atoms): 14 to 18 s each on one H100.", "r²SCAN single points of the grains' perfect crystals, in our DFT code, 2 runs (1 atoms): 8 to 12 s each on one H100.", "r²SCAN single point of the bicrystal, in our DFT code, 2 runs (227 atoms): 92 to 95 s each on one H100.", "PBEsol relaxation of the bulk, in our DFT code (1 atoms): 9 s on one H200.", "PBEsol single point of the bicrystal, in our DFT code (227 atoms): 58 s on one H100.", "PBEsol single points of the grains' perfect crystals, in our DFT code (1 atoms): 11 s on one H100.", "RPBE relaxation of the bulk, in our DFT code (1 atoms): 7 s on one H200.", "RPBE single point of the bicrystal, in our DFT code (227 atoms): 63 s on one H100.", "RPBE single points of the grains' perfect crystals, in our DFT code (1 atoms): 15 s on one H100.", "r²SCAN transmission in our DFT code, 2 runs (341 to 344 atoms): 217 to 221 s each on one H100.", "PBEsol transmission in our DFT code (341 atoms): 227 s on one H100.", "LAK transmission in our DFT code (341 atoms): 608 s on one H100.", "PBEsol+SOC transmission in our DFT code (341 atoms): 1,839 s on one H100."]}